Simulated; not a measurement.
{"step": "AlHF* → AlF* + H*", "face": "Ru(0001)", "about": "Part of a network of reactions for the thermal atomic layer deposition of Ru on itself. The slab was cut from the crystal at rev-vdW-DF2's lattice (a = 2.711, c = 4.276 Å), and is 6.4 Å thick, with its lowest 50% of atoms held. In rev-vdW-DF2's tests of this slab with Cl, CO and an adatom, a finer k-mesh than the energies' moved an energy of adsorption by up to 0.01 eV (0.5%), a wider cell (where the site was the same) by 0.01 eV (0.6%), and more held layers by 0.07 eV (3.3%), where the percentages are of those energies' mean size.", "method": "Plane-wave PAW DFT in our DFT code. rev-vdW-DF2 made the structures and vibrations, from starts that learned potentials proposed, and r²SCAN+rVV10, optB88-vdW and RPBE are single points on those structures. optB88-vdW is close kin to rev-vdW-DF2, so their agreement shows little, and RPBE has no dispersion, so it binds large fragments too weakly. A star marks what is adsorbed. Each fragment is alone in its cell on a clean face, where a film that grows is crowded and rough. Energies are electronic, with no zero-point energy unless they say so. The slab is Ru64, with its lowest 32 atoms held, in a cell of 1.02 nm² by 22.5 Å, with a dipole correction. Its k-mesh is 2×2 shifted for structures and 3×3 shifted for energies, which are extrapolated from a Gaussian smearing of 0.2 eV. Each energy had a search for lower electronic states. rev-vdW-DF2's also tested for a magnet, and the other methods have spin only where it found one. Wavenumbers are with the slab held still, so by the reduced mass the stretch of a bond to one of its atoms is too low, by up to about half where that atom is much the lighter. Reactants and products are each at their lowest found, and apart, from runs that aren't among those timed here. Atoms count as bonded within 1.22 times the sum of their covalent radii plus 0.1 Å, and hollows of different stacking aren't told apart.", "search": "The learned potential PET-MAD began 18 scans and 40 guesses with the bonds half made, and refined the lowest, which it also tried at 24 other places. Another learned potential climbed from 32 copies of the lowest tops. DFT tried 2 of the lowest paths, and a lower one may exist. Moves between sites and conformers are taken to be faster than the step. One calculator jumped between all these structures, which is the likely cause of any warning on its trajectory's energy.", "known_errors": ["Against 15 barriers of small molecules on Ru, Rh, Ir and NiAl, derived from measurements (three are those of functionals that match molecular beams, one of them RPBE), the mean absolute error was 0.41 eV (46% of the mean size) in rev-vdW-DF2, 0.50 (55%) in r²SCAN+rVV10, 0.35 (39%) in optB88-vdW and 0.16 (18%) in RPBE. On average rev-vdW-DF2 put the 7 from the gas 0.56 eV (77%) too low, the 5 splittings on the surface 0.29 eV (31%) too low and the 3 recombinations 0.28 eV (22%) too high. In rev-vdW-DF2, 29 differences between them of over 0.2 eV (0.87 on average) were 58% off, and 86% had the right sign. So rev-vdW-DF2 missed our pass mark (0.2 eV and 25%, with differences under 50% off and 85% right in sign). RPBE met it. Trends between faces are barely tested. No measured case had a halogen, a precursor or a large ligand, or was on Mo or a silicide.", "In all 26 whole reactions that were checked against tabulated enthalpies (of metal halides, carbonyls and RuO₄), all four methods put the way from the gaseous precursor to the film too far uphill, by a mean 1.6 to 1.9 eV a molecule (47% to 57% of the mean size). Their spread doesn't show this error, and how it's shared among the steps is unknown.", "A random 162 steps were searched again on PET-MAD alone, about three times as hard and from another seed. In rev-vdW-DF2 its top was over 0.1 eV lower (about 14% of a typical barrier) in 24, and that much higher in 11. Only 10 of the lower ones were converged saddles that lead to the products, and those were at most 0.5 eV lower.", "As a test of the program alone, VASP made r²SCAN+rVV10 single points on the same structures for 1099 steps of smaller fragments without spin. Its barriers differed from our DFT code's by a mean 0.004 eV (0.6% of their mean size), and by at most 0.03."], "outcome": "The top is a saddle that was converged on DFT's forces, with a negative curvature along its mode. DFT relaxations from its two sides gave the structures before and after it. Those could stop at 0.05 eV/Å, so either may be a shelf and no true minimum.", "top_above_the_reactants_eV": {"rev-vdW-DF2": 0.04, "r²SCAN+rVV10": 0.05, "optB88-vdW": 0.05, "RPBE": 0.05, "range": "0.01 eV, of values near zero (0.01 eV without RPBE)"}, "reaction_energy_eV": {"rev-vdW-DF2": -0.08, "r²SCAN+rVV10": -0.05, "optB88-vdW": -0.05, "RPBE": -0.05, "range": "0.03 eV, of values near zero (0.03 eV without RPBE)", "signs": "agree"}, "rates": {"about": "By transition-state theory, at kT/h over the highest in free energy of the top and the two sides, with no tunnelling, diffusion or count of equivalent paths. Where two fragments meet, a constant is per site, and is to be multiplied by both coverages. The adsorbate's atoms vibrate harmonically on a rigid slab, with imaginary modes and those under 50 cm⁻¹ raised to that, which understates the entropy of what is loosely bound.", "°C": [200, 300, 400], "forward": "In every method its free energy only falls, so it's at the theory's ceiling of kT/h, about 1e13 per s.", "backward": {"rev-vdW-DF2_zero_point_change_to_the_top_eV": -0.04, "rev-vdW-DF2_prefactor_over_the_top_at_300_°C_per_s": "1.6e+13", "log10_rate_constant_per_s": {"rev-vdW-DF2": [12.0, 12.3, 12.5], "r²SCAN+rVV10": [12.3, 12.6, 12.7], "optB88-vdW": [12.3, 12.5, 12.7], "RPBE": [12.3, 12.5, 12.7], "range": [0.3, 0.3, 0.2], "range_without_RPBE": [0.3, 0.3, 0.2]}}}, "in_rev-vdW-DF2": {"apart": {"AlHF*": "Al to 3 Ru; H to 1 Ru", "AlF*": "Al to 3 Ru", "H*": "H to 3 Ru"}, "along_the_path": {"before": {"eV_against_the_top_on_the_structures_mesh": -0.04, "parting_Al1–H3_Å": 1.96, "bonded": "Al to 3 Ru; H to 1 Ru"}, "top": {"eV_against_the_top_on_the_structures_mesh": 0.0, "parting_Al1–H3_Å": 2.4, "bonded": "Al to 3 Ru; H to 1 Ru"}, "after": {"eV_against_the_top_on_the_structures_mesh": -0.13, "parting_Al1–H3_Å": 3.27, "bonded": "Al to 3 Ru; H to 3 Ru"}}, "at_the_top": {"bonds_to_the_slab_Å": {"Al1–Ru(s)": [2.46, 2.56, 2.59], "H3–Ru(s)": [1.67]}, "own_bonds_Å": {"Al1–F2": 1.66}, "bader_charge_e": 0.79, "bader_charges_e": {"Al1": 1.87, "F2": -0.87, "H3": -0.21}, "work_function_eV": {"clean": 5.3, "with_it": 5.72}, "d_band_centre_of_the_bonded_atoms_when_clean_eV": -1.46, "largest_move_of_a_slab_atom_Å": 0.09, "wavenumbers_cm-1": "418i 68 84 125 177 208 242 831 1733", "structure_Å": "Al1 0.00 0.00 1.98; F2 -0.01 0.01 3.63; H3 -0.07 2.35 1.50; Ru(s) -1.42 -0.92 0.02; Ru(s) 1.37 -0.92 0.02; Ru(s) -0.03 1.53 0.05"}}, "run_times": ["a search for a fragment's poses with the learned potential PET-MAD (67 atoms): 140 s on 16 vCPUs (AMD EPYC).", "a search for a step's saddles with the learned potential PET-MAD (67 atoms): 220 s on 16 vCPUs (AMD EPYC).", "rev-vdW-DF2 search for a saddle and its ends in our DFT code, with the learned potential PET-MAD choosing the steps (67 atoms): 470 s on 16 vCPUs (AMD EPYC).", "rev-vdW-DF2 relaxation of a slab in our DFT code (64 atoms): 29 s on 16 vCPUs (AMD EPYC).", "rev-vdW-DF2 single point on a slab in our DFT code, with a search for lower electronic states, 3 runs (64 to 67 atoms): 16 to 351 s each on 16 vCPUs (AMD EPYC).", "r²SCAN+rVV10 single point on a slab in our DFT code, with a search for lower electronic states, 2 runs (64 to 67 atoms): 130 to 187 s each on 16 vCPUs (AMD EPYC, Intel Xeon).", "optB88-vdW single point on a slab in our DFT code, with a search for lower electronic states, 2 runs (64 to 67 atoms): 32 to 66 s each on 16 vCPUs (AMD EPYC, Intel Xeon).", "RPBE single point on a slab in our DFT code, with a search for lower electronic states, 2 runs (64 to 67 atoms): 24 to 88 s each on 16 vCPUs (AMD EPYC, Intel Xeon).", "searches for saddles and their ends with a learned potential, and not DFT (67 atoms): 13 s on one shared H100.", "rev-vdW-DF2 force constants of an adsorbate by finite differences in our DFT code (67 atoms): 218 s on 16 vCPUs (AMD EPYC)."]}